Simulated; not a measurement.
{"formula": "Th2OsZn", "space_group": "P2_1/m", "property": "optical response and colour of a metal", "method": {"name": "r²SCAN", "program": "dft", "known_error": "In our tests on 21 metals, its reflectance near 633 nm missed the measured one by 4 percentage points in the median, but by 19 to 28 in copper, TiN and AuAl₂, and in an earlier test by 38 in VN."}, "notes": ["The spectrum is that of independent particles, without local fields or spin–orbit coupling. The free electrons' damping isn't calculated, but taken as 0.1 eV. The transitions between bands are smeared by 0.1 eV, and their lifetimes, which would smooth peaks and dips, are left out.", "A reflectance is a flat surface's at normal incidence, and the colour is that of its mirror reflection in daylight. They and ε are means over polarisations. The film is free-standing and has that mean ε, and the sunlight is AM1.5G. The sphere is far smaller than the wavelength, and a value for a range is a mean over photon energy.", "The lowest plasmon is taken as the first energy at which ε₁ rises through zero with an ε₂ under 2, or under 5 if that zero is sharp. The strongest peak of energy loss can lie far higher. Over 8 eV ε₁ often grazes zero, so the plasmon can be many eV wide, and another zero could have counted. Its energy hasn't been tested against measurement."], "values": {"unscreened_plasma_energy_of_free_electrons_eV": 3.75, "least_unscreened_plasma_energy_over_polarisations_eV": 3.54, "polarisation_of_plasmon_and_onset": "in the direction in which the crystal conducts best", "lowest_plasmon_eV": 14.0, "interband_onset_eV": null, "reflectance_percent": {"450 nm": 55, "550 nm": 55, "633 nm": 58, "650 nm": 59}, "permittivity_at_633_nm": {"ε1": -3.6, "ε2": 21}, "interband_ε2": {"0.5 eV": 97, "0.75 eV": 72, "1 eV": 49, "1.25 eV": 35, "1.5 eV": 28, "2 eV": 20, "3 eV": 17, "5 eV": 8.6}, "plasmonic_quality_−ε1/ε2_at_633_nm": 0.17, "colour_CIELAB": {"L*": 79, "a*": 2, "b*": 1, "C*": 2}, "sunlight_absorbed_by_an_opaque_piece_percent": 37, "daylight_through_a_10_nm_film_percent": 22, "width_of_hyperbolic_range_eV": 0.0, "absorption_of_a_small_sphere_in_water_um2_per_um3": {"400 to 700 nm": 14, "700 to 1350 nm": 4.4}, "mean_interband_ε2_from_800_to_2500_nm": 53}, "structure": {"cell": {"a": 6.067, "b": 4.276, "c": 8.058, "beta": 110.7}, "sites": [["Th", "2e", 0.2229, 0.25, 0.4486], ["Th", "2e", 0.2251, 0.25, 0.9171], ["Os", "2e", 0.6831, 0.25, 0.2861], ["Zn", "2e", 0.6505, 0.25, 0.7884]], "relaxed_in": "r²SCAN", "starting_structure": "a calculated one from the Open Quantum Materials Database"}, "ground_state": {"method": "r²SCAN", "program": "dft", "energy_above_hull_meV_per_atom": 36, "magnetic_order": "none"}, "notes_on_the_results": {"notes": ["The free electrons' plasma energy is 3.75 eV (4.0 along b, 3.7 perpendicular to the bc plane and 3.5 along c). The plasmon is given for light polarised in the direction in which the crystal conducts best. With the transitions between bands, the lowest plasmon lies at 14.00 eV, where that polarisation's ε₁ rises through zero and ε₂, with the free electrons' part, is 0.69.", "For light polarised in the direction in which the crystal conducts best, the ε₂ of the transitions between bands is already over 1 at 0.3 eV, the lowest energy that is looked at, so no onset is given. A clear window, in which it stays under 1 just above the plasmon, is looked for only where the plasmon lies under 5 eV.", "At 633 nm, depending on the polarisation, the reflectance runs from 53 to 61%, a contrast of 9 points by the unrounded values.", "The absorption of a small sphere of it in water has no strong, clear peak between 0.5 and 5 eV, but rises to 63 μm² per μm³ by 5 eV. The sphere's plasmon needs ε₁ near −3.5 and a small ε₂.", "From 1.97 eV to 2.75 eV, ε₁ is negative for one polarisation and positive for another. But to count as hyperbolic it has to be larger in size than ε₂ in both, and no such range is 0.05 eV wide. Within that stretch it comes nearest at 2.36 eV, where ε is −3.4 + 19i along b and 1.8 + 20i at 46° from a."]}, "run_times": {"this_property": ["r²SCAN single point with independent-particle optics (8 atoms, 300 k-points, 150-point k-mesh for the optics, 166 bands, k·p interpolation between the k-points): 3.3 min on 4 vCPUs (Intel Xeon)."]}}